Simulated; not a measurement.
{"material": "amorphous Ge₄₉Se₄₀Te₁₁", "nominal_atomic_percent": {"Ge": 49.0, "Se": 40.0, "Te": 11.0}, "how_its_cells_were_made": "A learned potential (a NEP) cooled 6 melts of about 100 atoms (starting temperature 1200 K) at 0.7 K/ps, under 0.3 GPa, and another, PET-MAD, annealed them. VASP, in r²SCAN+rVV10 without spin, then relaxed each glass's atoms and volume at 0 K. The melts were cooled under a load, which was chosen to bring six trial glasses near their measured densities. So fast a quench leaves more disorder than a real glass has, and the composition may really crystallise or unmix.", "cell": "Number 4 of 6. One cell's values scatter about the glass's.", "atoms_in_the_cell": {"Ge": 49, "Se": 40, "Te": 11}, "structure": {"method": "A learned potential's quench, last relaxed in r²SCAN+rVV10 by our DFT code.", "cubic_cell_side_angstrom": 13.86, "positions_angstrom": {"Ge": [[7.55, 11.11, 7.32], [4.6, 12.11, 9.75], [4.91, 2.11, 9.3], [6.78, 9.99, 2.33], [8.64, 1.24, 3.87], [9.33, 4.0, 8.83], [4.02, 7.14, 2.99], [10.08, 12.47, 1.13], [1.17, 2.53, 7.68], [6.44, 13.18, 13.65], [0.16, 3.54, 0.31], [4.5, 8.03, 8.11], [3.79, 8.16, 12.08], [4.93, 11.64, 2.55], [2.75, 12.43, 5.26], [5.9, 6.84, 11.8], [11.63, 7.64, 8.1], [12.23, 10.03, 8.64], [1.99, 8.51, 3.43], [10.51, 7.72, 1.59], [11.52, 5.33, 1.47], [7.6, 1.83, 6.15], [8.92, 3.81, 3.33], [13.46, 12.57, 13.27], [9.89, 10.14, 11.5], [3.35, 11.24, 0.68], [12.81, 9.06, 4.78], [1.58, 10.69, 6.78], [7.82, 8.86, 12.47], [3.87, 2.83, 5.75], [5.6, 4.31, 4.67], [2.6, 5.03, 13.84], [1.44, 10.39, 1.92], [0.86, 5.24, 4.0], [8.46, 9.21, 4.05], [9.68, 0.97, 12.21], [2.09, 2.06, 12.02], [1.98, 0.52, 2.15], [9.76, 12.2, 5.43], [0.23, 9.05, 12.29], [10.64, 6.2, 11.69], [5.38, 1.23, 7.05], [3.9, 4.35, 9.31], [13.02, 4.18, 7.96], [6.37, 1.79, 11.22], [11.68, 1.04, 9.95], [12.0, 1.95, 13.44], [11.11, 1.67, 6.6], [2.38, 10.71, 9.21]], "Se": [[11.61, 3.57, 9.92], [7.19, 4.19, 6.51], [12.91, 5.56, 13.35], [9.15, 1.1, 7.9], [7.83, 12.79, 3.97], [2.94, 4.65, 7.15], [13.1, 3.78, 2.69], [5.59, 6.08, 9.39], [7.67, 8.92, 6.26], [12.4, 0.18, 1.21], [8.54, 0.62, 0.57], [13.57, 1.06, 11.61], [10.51, 10.45, 3.76], [5.56, 8.08, 1.38], [2.28, 13.25, 13.81], [13.53, 6.41, 8.74], [10.8, 12.16, 12.56], [8.84, 7.01, 3.24], [13.0, 11.1, 6.62], [2.24, 7.48, 13.77], [8.99, 6.88, 13.48], [5.13, 1.44, 13.19], [6.56, 3.74, 2.61], [5.23, 6.66, 4.98], [4.91, 12.74, 7.22], [1.69, 2.06, 5.19], [4.08, 10.47, 4.48], [8.16, 10.53, 0.47], [9.84, 3.63, 1.06], [12.94, 0.69, 7.76], [11.25, 7.46, 5.81], [4.27, 10.5, 12.46], [0.08, 7.19, 2.72], [11.25, 4.02, 6.23], [11.0, 0.51, 4.52], [13.29, 10.13, 0.62], [3.08, 4.94, 2.54], [0.92, 12.3, 3.29], [2.59, 8.32, 9.85], [11.74, 8.52, 11.53]], "Te": [[5.17, 4.8, 13.2], [7.5, 13.3, 11.01], [1.78, 4.54, 10.79], [1.49, 8.16, 5.99], [0.04, 11.26, 10.37], [9.34, 6.95, 9.2], [10.01, 11.31, 9.09], [2.79, 0.68, 9.79], [4.66, 0.33, 2.92], [8.36, 3.48, 11.47], [6.24, 9.81, 9.37]]}}, "density": {"method": "The volume that VASP's r²SCAN+rVV10 gave after the learned potential's quench.", "known_error": "It was about 4% under the measured density in 32 chalcogenide glasses and films.", "g_per_cm3": 5.07}, "thermal_conductivity": {"method": "Calculated by the harmonic theory of Allen and Feldman, in r²SCAN+rVV10 without spin, by our plane-wave PAW DFT code. That relaxed the cell's atoms again at its volume, to 0.003 eV/Å, and found its force constants by perturbation theory, at 300 eV and Γ. They were interpolated to 4×4×4 wavevectors, with the long-ranged forces of the Born charges. A mode's diffusivity sums its couplings to the others by the heat flux, and we gave that sum's delta function a Gaussian's standard deviation of 0.39 meV, which is four spacings of the lower half of the modes. The modes have Bose–Einstein statistics, and the structure is frozen at every temperature. Anharmonicity, the long free paths of sound waves, any electrons' heat and a film's interfaces are left out.", "known_error": "It usually reads low, and it failed its check on changes. For about 35 chalcogenide glasses and films at room temperature, it gave a median of about 0.75 of the measured value, and 0.6 to 1.15 for eight in ten. Most bulk selenides read about 0.7, as did Ge₂Sb₂Te₅, the best-measured film, while one laboratory's films and two Te-rich glasses mostly read high. It followed the changes among bulk Ge–Ga–Se glasses, but among like tellurides it did worse than assuming none. Other temperatures are unchecked, and many such glasses soften or crystallise below 600 K.", "at_300_k_w_per_m_k": 0.199, "along_x_y_and_z_at_300_k_w_per_m_k": [0.214, 0.19, 0.193], "by_temperature_w_per_m_k": {"100 K": 0.177, "150 K": 0.19, "200 K": 0.195, "250 K": 0.198, "300 K": 0.199, "400 K": 0.201, "500 K": 0.201, "600 K": 0.202}}, "dielectric_response": {"method": "Perturbation theory in r²SCAN+rVV10 by our DFT code, on one shifted k-point, with the ions' part from the harmonic modes at Γ. One soft mode can dominate that part in a cell.", "known_error": "These weren't checked against measurements, and defect levels in a quenched cell's gap can inflate them. In 99 chalcogenide cells the electronic constant was a median 6% above that of a method in VASP, and the static one 9%. In this cell, the program warned that the k-points may be too few for this response.", "electronic_dielectric_constant": 15.1, "static_dielectric_constant": 26.5, "mean_born_charges_e": {"Ge": 2.21, "Se": -2.18, "Te": -1.91}}, "run_times": ["r²SCAN+rVV10 relaxation, perturbation theory with a field and Allen–Feldman sums in our DFT code (100 atoms): 1,026 s on 16 vCPUs (AMD EPYC)."]}